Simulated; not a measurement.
{"formula": "CuIn2AsTe2", "space_group": "I-4m2", "property": "surface energy and band edges", "of": {"face": "(0 0 1)", "termination": "half a plane of Cu, with Te at 1.36 Å beneath it as cut"}, "method": {"name": "r²SCAN+rVV10 on a slab, with HSE06 for the band edges that are marked so", "program": "dft", "known_error": "In our tests on ten faces, ionisation energies were on average 0.4 eV off in HSE06 and 0.8 in r²SCAN, and up to 1.1 and 1.7 too low (MgO), and seven faces' affinities 0.3 and 0.4 eV off on average, and up to 0.9 and 1.2; the surface energy is untested."}, "notes": ["The cut leaves half of one plane on each side, and a face that ends in a whole plane can have very different values.", "The cut breaks 10.5 Cu–Te (2.57 Å) bonds per nm², for the two new faces together.", "The slab is bare and stoichiometric. A learned potential (PET-OMat) chose its cut and starting positions, from which r²SCAN+rVV10 relaxed it, with its middle held. A reconstruction may have been missed.", "The remaining notes are on the crystal's structure and ground state.", "r²SCAN+rVV10 puts Cu's and Ag's filled d levels too high, so such a compound's gap is typically 0.6 to 1.1 eV too narrow, and can close.", "With spin–orbit coupling a gap in r²SCAN+rVV10 is usually too narrow, so it needn't be nearer the real one than the gap without."], "caution": "Some of these results are doubtful; see the notes after them.", "values": {"surface_energy_J_per_m2": 0.41, "ionisation_energy_eV": 4.73, "electron_affinity_eV": 4.6, "ionisation_energy_hse06_eV": 5.06, "electron_affinity_hse06_eV": 4.43, "gap_at_face_eV": 0.13, "tensile_surface_stress_averaged_over_directions_N_per_m": 0.1, "outer_atoms_move_out_from_slab_middle_A": {"Cu": -1.32}}, "structure": {"cell": {"a": 4.356, "c": 18.507}, "sites": [["Cu", "2a", 0, 0, 0], ["In", "4e", 0, 0, 0.3309], ["As", "2c", 0, 0.5, 0.25], ["Te", "4f", 0, 0.5, 0.5735]], "relaxed_in": "r²SCAN+rVV10", "starting_structure": "a calculated one, made by putting other elements into a structure from the Materials Project or the Crystallography Open Database and relaxing it with the learned potential PET-OMat", "slab": {"atoms": 36, "thickness_A": 27.8, "surface_cell": {"a": 6.16, "b": 6.16, "gamma": 90.0}}}, "ground_state": {"method": "r²SCAN+rVV10", "program": "dft", "energy_above_hull_meV_per_atom": 2, "magnetic_order": "none"}, "notes_on_the_results": {"notes": ["Relaxing moves Cu atoms by up to 1.3 Å, so the values are of a face that has rearranged, and may no longer end as it was cut.", "The values leave out spin–orbit coupling, which takes the crystal's gap from 0.13 to 0.00 eV, and can move both band edges. If it inverts the bands, the real face may have states that cross the gap."]}, "run_times": {"this_property": ["The learned potential PET-OMat, first guess at the structure, which DFT may not use (6 atoms): 11 s on 4 vCPUs (Intel Xeon).", "The learned potential PET-OMat, screening and relaxations of candidate slabs, 4 runs (at most 128 atoms): from 39 s (1 face) to 3.5 min (13 faces) on 16 vCPUs (AMD EPYC), summing to 5.7 min.", "r²SCAN+rVV10 relaxation in a fixed cell, 6 runs (cell with vacuum): from 20 s (24 atoms, 16 k-points, 4 steps) to 1.9 min (48 atoms, 12 k-points, 5 steps) on 16 vCPUs (AMD EPYC), summing to 5.7 min.", "r²SCAN+rVV10 single point, 11 runs (cell with vacuum): from 10 s (24 atoms, 25 k-points) to 2.6 min (36 atoms, 78 k-points) on 16 vCPUs (AMD EPYC), summing to 11 min.", "r²SCAN+rVV10 single point, 7 runs: from 22 s (12 atoms, 100 k-points) to 3.0 min (6 atoms, 1,248 k-points) on 4 vCPUs, summing to 6.4 min.", "r²SCAN+rVV10 single point with band energies, 3 runs (cell with vacuum): from 49 s (36 atoms, 25 k-points, bands at 16 k-points) to 2.1 min (48 atoms, 14 k-points, bands at 15 k-points) on 16 vCPUs (AMD EPYC), summing to 4.8 min.", "r²SCAN+rVV10 single point with band energies, 2 runs (6 atoms, bands at 1 k-point): 12 s (72 k-points) and 14 s (147 k-points) on 4 vCPUs (AMD EPYC).", "HSE06 single point with band energies, 2 runs (6 atoms, 72 k-points): 20 s (bands at 1 k-point) and 32 s (bands at 3 k-points) on 16 vCPUs.", "HSE06 single point, 4 runs: from 14 s (6 atoms, 72 k-points) to 80 min (30 atoms, 6 k-points, cell with vacuum) on 16 vCPUs, summing to 1.7 h.", "Together these used 34 vCPU-hours.", "These runs were for 5 cuts of its faces together."]}}